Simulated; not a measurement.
{"what": "The least recoil energy that knocks SiI off a surface, as in sputtering and in the ion step of plasma atomic layer etching", "surface": "Si(100)-(2×1), with one H on each dimer atom, then modified (H replaced by I: 6 in the cell, or 5.1 per nm²)", "kick": "It's given to the group SiI, led by its Si, along the outward normal. All its atoms get the same velocity, whereas a real collision usually hits one. Of a recoil of the Si alone, only 18% would be the motion of the group as a whole, so its threshold could be quite different.", "series": "Other records change the material, its ending, the modifier, its coverage, the kicked atoms or the angle.", "method": "Born–Oppenheimer molecular dynamics in plane-wave PAW DFT, with r²SCAN in VASP, a cutoff of 400 eV and no dipole correction. It has a shifted 2×2 mesh, Gaussian smearing of 0.08 eV, whose free energy it follows, and the PAW files H, I and Si.", "search": "The kicked atoms are given one common velocity, and the rest start still, at 0 K. Velocity Verlet moves them on VASP's forces, with no thermostat and a time step that keeps each move under about 0.1 Å. As bonds stretch, the electrons are solved again from spin-polarised starts, and a lower state is taken. A trial near the threshold then goes back to about where that state became the lower. The energy that it still gains is added to the outward motion of the kicked atoms and their ligands. A trial ends once the leading atom has turned back, or has come clear, with whatever it carries, by 2.5 Å more than the covalent radii's sum and at least 4 Å, or by 0.8 Å less once it's over the whole slab and pulled by under 0.2 eV/Å. One that does neither in 1.6 ps or 700 steps, or that nears the slab's next image, counts as not leaving. One that is clear counts as leaving if it has energy to spare. That is its kinetic energy along the normal, less the binding that remains and the numerical drift of the total energy, of which a hot molecule, or one with atoms that weren't kicked, is charged only its rise's share. The binding comes from the slab and the fragment calculated apart, each neutral and as it stands. Kicks are tried until one that takes it off and one that doesn't lie within 6%. That assumes that a stronger kick never does less, which can fail where the atom runs into others or can take them with it. Where that seemed likely, a weaker kick was tried too.", "limits": "This is one site and one direction, and counts only the first flight. What leaves is taken to be neutral, and the electrons stay in their lowest state that was found. Their total spin is free to change, which a real flight may be too quick for, and would then cost more. There are no vibrations, which would spread the threshold, and no spin–orbit coupling, which would lower it for a heavy open-shell atom. It isn't the ion energy at which sputtering begins, since an ion passes on only part of its energy, and that has to be turned outwards.", "check_against_measurements": "Three thresholds in r²SCAN were checked against electron-beam damage. A threshold's largest part is the energy to free an atom, which was checked by 24 elements' cohesive energies, without zero-point or spin–orbit terms. In r²SCAN those are a mean of 0.36 eV (6%) off, and the differences between elements 0.51 eV (25%), of which 94% have the right sign. The three thresholds meet the marks that were set beforehand, but those differences miss theirs, of 20%, so a comparison between elemental solids is rough. Si's own cohesive energy is 4.67 eV, 0.2% over its sublimation enthalpy at 298 K (CODATA, 1989). Its bonds to other elements weren't checked.", "slab": "H₁₈I₆Si₅₆, over 118 Å². The slab was cut from the bulk crystal, with 7 atomic layers and an H-capped back. The lowest 2 layers and their H are held. Of the surface before its modification: This is the flat monohydride, whereas a wafer that was last cleaned in HF is rougher and richer in H. The modified layer is the lowest, in r²SCAN+rVV10 in our DFT code, of those that learned potentials proposed after 5,912 trial structures. A plasma leaves a layer that is less ordered, and often thicker. Its lattice is r²SCAN+rVV10's, from our DFT code. Its free atoms were relaxed in r²SCAN in VASP, to a largest force of 0.02 eV/Å.", "threshold_in_r²SCAN": {"eV": 27.4, "between_eV": [26.63, 28.13], "found": "as the middle of those two kicks, to within 2.7%", "the_Si_leaves_just_above_it_as": "Si"}, "doubts": ["Some of these results are doubtful; see the notes after them."], "the_kicked_atoms": {"about": "In r²SCAN, before the kick. Bonds are judged by distance, up to 1.25 times the covalent radii's sum, but none is counted between a compound's cations, and only one for an H on a non-metal. Bader's charges scatter by about 0.1 e between like atoms, and divide a bond between the host's own atoms unreliably.", "kicked_mass_Da": 155.0, "depth_of_the_Si_under_the_highest_atom_Å": 2.35, "bonds_to_the_rest_Å": {"Si–Si": [2.36, 2.37, 2.42]}, "bonds_within_the_group_Å": {"Si–I": [2.45]}, "Bader_charges_e": {"the_kicked_Si": 0.51, "the_whole_group": 0.01, "mean_of_the_atoms_that_hold_it": {"Si": 0.13}}, "the_slab's_gap_on_these_k_points_eV": 1.59}, "frozen_removal_energy": {"about": "The energy to take the kicked atoms far away with every atom frozen, theirs and the slab's, as single points on the r²SCAN structure. The slab and the free atoms are each neutral, and each the lowest that a few starting spins led to. The other methods start from r²SCAN's electronic states, and only rVV10 has long-range dispersion. Nothing relaxes, so it's more than a desorption energy.", "eV": {"r²SCAN": 6.1, "r²SCAN+rVV10": 6.45, "PBEsol": 6.12, "RPBE": 5.14, "HSE06": 6.14}, "the_methods": "agree that it costs energy", "spread_eV": 1.32, "spread_%_of_r²SCAN's": 21.6, "moments_in_r²SCAN_μB": {"free SiI": 1, "the slab that is left": 1.0}}, "trials_in_r²SCAN": [{"kick_eV": 8.836, "outcome": "the Si turned back", "kicked_atoms_that_tore_off_the_Si": ["I"], "others_that_flew_clear_and_were_taken_out": ["I, with 4.14 eV along the normal"], "after_fs": 98, "steps_calculated": 45, "highest_rise_of_the_group's_centre_Å": 2.04, "gained_by_changes_of_spin_state_eV": 0.01, "drift_of_the_total_energy_%_of_the_kick": 0.0}, {"kick_eV": 11.04, "outcome": "the Si turned back", "kicked_atoms_that_tore_off_the_Si": ["I"], "others_that_flew_clear_and_were_taken_out": ["I, with 5.98 eV along the normal"], "after_fs": 91, "steps_calculated": 44, "highest_rise_of_the_group's_centre_Å": 2.21, "gained_by_changes_of_spin_state_eV": 0.02, "drift_of_the_total_energy_%_of_the_kick": 0.3}, {"kick_eV": 13.8, "outcome": "the Si turned back", "kicked_atoms_that_tore_off_the_Si": ["I"], "others_that_flew_clear_and_were_taken_out": ["I, with 8.3 eV along the normal"], "after_fs": 82, "steps_calculated": 42, "highest_rise_of_the_group's_centre_Å": 2.39, "gained_by_changes_of_spin_state_eV": 0.03, "drift_of_the_total_energy_%_of_the_kick": 0.2}, {"kick_eV": 21.39, "outcome": "the Si turned back", "kicked_atoms_that_tore_off_the_Si": ["I"], "others_that_flew_clear_and_were_taken_out": ["I, with 14.34 eV along the normal"], "after_fs": 73, "steps_calculated": 52, "highest_rise_of_the_group's_centre_Å": 3.02, "gained_by_changes_of_spin_state_eV": 0.03, "drift_of_the_total_energy_%_of_the_kick": 0.1}, {"kick_eV": 26.63, "outcome": "the Si turned back", "kicked_atoms_that_tore_off_the_Si": ["I"], "others_that_flew_clear_and_were_taken_out": ["I, with 16.88 eV along the normal"], "after_fs": 124, "steps_calculated": 78, "highest_rise_of_the_group's_centre_Å": 3.92, "gained_by_changes_of_spin_state_eV": 0.04, "drift_of_the_total_energy_%_of_the_kick": 0.2}, {"kick_eV": 28.13, "outcome": "Si leaves", "kicked_atoms_that_tore_off_the_Si": ["I"], "others_that_flew_clear_and_were_taken_out": ["I, with 16.43 eV along the normal"], "after_fs": 154, "steps_calculated": 100, "highest_rise_of_the_group's_centre_Å": 5.39, "kinetic_energy_along_the_normal_eV": 1.54, "binding_that_remains_eV": 0.1, "spare_eV": 1.37, "gained_by_changes_of_spin_state_eV": 0.05, "drift_of_the_total_energy_%_of_the_kick": 0.2}, {"kick_eV": 29.71, "outcome": "SiI leaves, and is so stretched that it may come apart", "kicked_atoms_that_tore_off_the_Si": ["I"], "after_fs": 112, "steps_calculated": 79, "highest_rise_of_the_group's_centre_Å": 5.81, "kinetic_energy_along_the_normal_eV": 20.32, "binding_that_remains_eV": 0.21, "spare_eV": 20.04, "gained_by_changes_of_spin_state_eV": 0.04, "drift_of_the_total_energy_%_of_the_kick": 0.3}, {"kick_eV": 33.15, "outcome": "SiI leaves", "after_fs": 92, "steps_calculated": 70, "highest_rise_of_the_group's_centre_Å": 5.35, "kinetic_energy_along_the_normal_eV": 24.6, "binding_that_remains_eV": 0.23, "spare_eV": 24.3, "gained_by_changes_of_spin_state_eV": 0.05, "drift_of_the_total_energy_%_of_the_kick": 0.2}], "the_slowest_flight_that_left": {"about": "In r²SCAN, after the kick of 28.13 eV. The rise, the kinetic energy and the pull are along the normal, for the centre of mass of the kicked atoms with any ligands that hung on them, less any that have broken away. Their moment is that within the PAW spheres, which hold only part of it.", "columns": ["fs", "rise_Å", "kinetic_energy_eV", "the_cell's_potential_energy_eV", "pull_back_eV_per_Å", "moment_μB"], "rows": [[8.91, 0.52, 27.2, 0.89, 3.22, 0.0], [18.1, 1.05, 25.12, 2.65, 4.44, 0.0], [27.41, 1.56, 22.97, 4.26, 3.26, 0.23], [36.87, 2.06, 21.74, 5.25, 2.01, 0.23], [46.49, 2.55, 20.86, 6.07, 1.63, 0.15], [56.3, 3.05, 20.07, 6.89, 1.57, 0.12], [66.31, 3.54, 19.4, 7.65, 1.15, 0.05], [76.52, 4.04, 18.92, 8.29, 0.83, 0.06], [127.59, 4.52, 1.6, 9.11, -0.05, 0.5], [142.76, 5.03, 1.58, 9.12, 0.15, 0.56]], "hardest_pull_eV_per_Å": 4.51, "at_a_rise_of_Å": 1.22, "as_Si_comes_clear": {"angle_from_the_normal_deg": 17, "kinetic_energy_of_its_sideways_motion_eV": 0.14, "kinetic_energy_of_the_slab_eV": 0.83, "largest_move_of_an_atom_of_the_slab_Å": 0.46}}, "tests_of_the_method": {"The frozen removal energy in r²SCAN on a Γ-centred 3×3 mesh": {"eV": 6.09, "difference_eV": 0.0, "difference_%": 0.0}}, "structure": {"about": "In Å, with atoms counted from 0.", "cell": [[10.872, 0.0, 0.0], [0.0, 10.872, 0.0], [0.0, 0.0, 25.3]], "symbols": ["Si", "Si", "Si", "Si", "Si", "Si", "Si", "Si", "Si", "Si", "Si", "Si", "Si", "Si", "Si", "Si", "H", "H", "H", "H", "H", "H", "H", "H", "H", "H", "H", "H", "H", "H", "H", "H", "Si", "Si", "Si", "Si", "Si", "Si", "Si", "Si", "Si", "Si", "Si", "Si", "Si", "Si", "Si", "Si", "Si", "Si", "Si", "Si", "Si", "Si", "Si", "Si", "Si", "Si", "Si", "Si", "Si", "Si", "Si", "Si", "Si", "Si", "Si", "Si", "Si", "Si", "Si", "Si", "I", "I", "I", "H", "I", "H", "I", "I"], "positions": [[5.436, 5.436, 2.928], [8.154, 8.154, 2.928], [5.436, 0.0, 2.928], [8.154, 2.718, 2.928], [0.0, 5.436, 2.928], [2.718, 8.154, 2.928], [0.0, 0.0, 2.928], [2.718, 2.718, 2.928], [9.513, 6.795, 4.287], [1.359, 9.513, 4.287], [9.513, 1.359, 4.287], [1.359, 4.077, 4.287], [4.077, 6.795, 4.287], [6.795, 9.513, 4.287], [4.077, 1.359, 4.287], [6.795, 4.077, 4.287], [4.63, 4.63, 2.006], [6.242, 6.242, 2.006], [7.348, 7.348, 2.006], [8.959, 8.959, 2.006], [4.632, 10.068, 2.0], [6.239, 0.804, 2.0], [7.35, 1.914, 2.0], [8.957, 3.522, 2.0], [0.804, 6.239, 2.0], [10.068, 4.632, 2.0], [3.522, 8.957, 2.0], [1.914, 7.35, 2.0], [0.806, 0.806, 2.006], [10.066, 10.066, 2.006], [1.912, 1.912, 2.006], [3.524, 3.524, 2.006], [8.18, 5.406, 5.64], [0.021, 8.131, 5.641], [8.127, 0.03, 5.64], [10.847, 2.741, 5.646], [2.701, 5.45, 5.645], [5.414, 8.177, 5.64], [2.735, 10.857, 5.645], [5.46, 2.695, 5.647], [1.353, 6.781, 7.071], [4.083, 9.526, 7.071], [1.353, 1.365, 6.932], [4.083, 4.072, 6.932], [6.8, 6.789, 6.906], [9.507, 9.52, 6.906], [6.803, 1.371, 7.091], [9.504, 4.065, 7.091], [-0.012, 5.424, 8.479], [2.718, 8.154, 8.436], [-0.022, 0.006, 8.239], [2.717, 2.719, 8.261], [5.457, 5.432, 8.239], [8.153, 8.154, 8.212], [5.447, 0.013, 8.479], [8.154, 2.718, 8.524], [4.156, 6.747, 9.671], [6.868, 9.433, 9.7], [4.024, 1.436, 9.745], [6.726, 4.164, 9.778], [9.439, 6.875, 9.699], [1.279, 9.561, 9.671], [9.58, 1.273, 9.779], [1.411, 4.001, 9.746], [3.198, 4.997, 10.9], [5.903, 7.684, 10.928], [2.238, 0.438, 10.899], [4.894, 3.268, 10.967], [7.629, 6.018, 10.941], [10.405, 8.624, 10.928], [8.679, 10.289, 10.942], [0.542, 2.168, 10.968], [8.006, 10.529, 13.301], [5.392, 2.793, 13.318], [2.831, -0.472, 13.107], [5.529, 8.049, 12.318], [8.305, 5.775, 13.299], [10.78, 8.257, 12.316], [2.609, 5.905, 13.11], [0.047, 2.641, 13.32]], "held_atoms": [0, 1, 2, 3, 4, 5, 6, 7, 8, 9, 10, 11, 12, 13, 14, 15, 16, 17, 18, 19, 20, 21, 22, 23, 24, 25, 26, 27, 28, 29, 30, 31], "kicked_atoms": [67, 73], "direction_of_the_kick": [0, 0, 1], "moves_of_over_0.2_Å_by_the_end_of_the_trial_at_28.13_eV": {"Si 58": [0.37, 0.21, -0.09], "Si 59": [-0.23, -0.38, -0.08], "Si 64": [-0.16, 0.16, 0.32], "Si 66": [0.29, 0.14, 0.06], "Si 67": [-0.41, 0.46, 5.39], "Si 68": [-0.13, -0.29, 0.06], "I 73": [-0.14, 0.13, 7.45], "I 78": [-0.09, 0.14, 0.35]}}, "notes_on_the_results": {"doubts": ["A kick of 8.836 eV already tears I off the Si, which stays. So the kick that the Si needs doesn't show how strongly it's held."]}, "run_times": ["r²SCAN relaxation in VASP (80 atoms): 256 s on 32 vCPUs (Intel Xeon).", "single point in VASP (r²SCAN), 7 runs (78 to 80 atoms): 69 to 893 s each on 32 vCPUs (AMD EPYC).", "single points of a free atom or molecule in VASP, in several spin states (r²SCAN), 4 runs (1 to 2 atoms): 33 to 182 s each on 16 vCPUs (AMD EPYC).", "a leg of a r²SCAN trajectory in VASP, 14 runs (80 atoms): 754 to 4,814 s each on 32 vCPUs (AMD EPYC, Intel Xeon).", "single points in VASP (r²SCAN, r²SCAN+rVV10, PBEsol, RPBE), 2 runs (78 to 80 atoms): 157 to 512 s each on 32 vCPUs (AMD EPYC).", "single points of a free atom or molecule in VASP, in several spin states (r²SCAN, r²SCAN+rVV10, PBEsol, RPBE) (2 atoms): 104 s on 16 vCPUs (AMD EPYC).", "r²SCAN single point in VASP, with Bader's charges by critic2 (80 atoms): 119 s on 32 vCPUs (AMD EPYC).", "single points in VASP (r²SCAN, HSE06), 2 runs (78 to 80 atoms): 512 to 1,073 s each on 32 vCPUs (AMD EPYC, Intel Xeon).", "single points of a free atom or molecule in VASP, in several spin states (r²SCAN, HSE06) (2 atoms): 66 s on 16 vCPUs (AMD EPYC)."]}